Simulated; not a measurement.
{"material": "a (001) superlattice of anatase TiO₂ and GeO₂, with 2 and 1 planes of cations in turn, stress-free", "wanted": "its permittivity, soft modes and gap, as a capacitor's dielectric", "series": ["a (001) superlattice of anatase TiO₂ and GeO₂, stress-free: the number of planes of each changes", "a (001) superlattice of anatase TiO₂ and another oxide, with 2 and 1 planes of cations in turn, stress-free: that oxide changes", "a (hkl) superlattice of anatase TiO₂ and GeO₂, with 2 and 1 planes of cations in turn, stress-free: the layers' plane changes"], "method": "Plane-wave PAW DFT in VASP 6.6.1 (a patched build, r10), at 0 K and without spin, in a neutral periodic cell, Ti₈Ge₄O₂₄. It has a cutoff of 600 eV, mostly the GW potentials, a correction for Pulay stress, and 16 k-points, moved a quarter of a step off Γ. The learned potential PET-MAD searched for distortions from 34 shaken starts, and PBEsol relaxed its lowest 2 minima and went on from the lowest. Each functional relaxed the atoms and the lattice itself, and went on downhill wherever a vibration at Γ was unstable, alone or with a strain, whose stiffness was taken from the learned potential. So only distortions with this cell's period were tried. Force constants are by central differences: along all 105 directions in PBEsol, and along the soft and polar ones (18 in r²SCAN+rVV10 and 19 in the LDA) in the others, with PBEsol's between the rest. Optical permittivities and Born charges are by perturbation theory, which VASP doesn't have for meta-GGAs. So each permittivity that is labelled r²SCAN+rVV10 has that functional's structure and forces, but PBEsol's optical part and Born charges on that structure. For fields of 1 MV/cm, the atoms are relaxed at fixed strain under the field's forces on their zero-field Born charges, with the symmetry that the field leaves. Gaps are on a finer mesh through Γ. A hybrid's is for the r²SCAN+rVV10 structure, as PBEsol's gap there plus the hybrid's change from it on a coarse mesh. The dielectric-dependent hybrid is PBE0 with its share of exact exchange set to 1 over PBEsol's mean optical permittivity there. In r²SCAN+rVV10 the force on an atom of Ge has a numerical ripple as it crosses the real-space grid. That was measured by sliding the whole crystal rigidly, at one k-point, and taken off the force constants, though some of it remains in the structure and in the values in a field. ", "definitions": "Permittivities are relative and at fixed strain, for one domain with classical ions at 0 K, and have no part from moving walls, hopping defects or carriers. a, b and c are the conventional axes of the ideal anatase structure, as this cell deforms them. Where it shears them, values along a, b and c are along the three perpendicular directions that lie nearest to them. A mean is a third of the trace. A numerical range is for every force constant being 0.1 eV/Å² stiffer or softer, and a permittivity is given as over a value where a direction that carries a dipole is too flat to resolve. The permittivity between two fields is the change in electric displacement over the change in field, each applied to the relaxed cell. An axis's soft mode is the lowest transverse vibration that gives at least a tenth of the ions' permittivity along it, or else the one that gives most. Where several give about a tenth, a slight change in the forces can change which that is. A negative frequency is an imaginary one. A polar distortion is one that allows a polarisation which the ions on their ideal sites wouldn't, and may be only a dopant's off-centring. Shifts are from the nearest ideal sites, less the anions' mean shift. Their polarisation has no part from the electrons, and includes that of the atoms that move around a dopant or vacancy, which isn't ferroelectricity. Space groups hold within 0.012 Å, and coordinations are Hoppe's effective ones. A cell's framework is the bonds of the cations on Ti's sites, up to 1.3 times each one's mean length. The cell counts as its phase while it keeps most of the ideal framework's bonds, gains few others, and keeps roughly its shape, so it may be tilted, distorted, or rebuilt around a dopant.", "known_errors": ["Against measurements, where the first method is judged by marks that were set beforehand. In these checks alone, a cell with any polar distortion counts as having a 1/ε of 0, since none of the measured crystals is ferroelectric.", "1/ε of rutile, anatase, SnO₂ and GeO₂ at room temperature, in r²SCAN+rVV10, PBEsol and the LDA: 7 values are off by a mean 27%, 31% and 21%, or with signs −23%, −31% and −19% (mark 20%). That misses.", "1/ε of rutile, titanates and BaZrO₃ under 50 K, in r²SCAN+rVV10, PBEsol and the LDA: 6 values are off by a mean 32%, 49% and 31%, or with signs −27%, −49% and −2.7% (mark 20%). That misses.", "1/ε between undoped oxides or their axes, in r²SCAN+rVV10, PBEsol and the LDA: 20 changes are off by 23%, 24% and 26% of their mean size (mark 50%); the sign is right in 20, 20 and 20 of 20 (mark 80%). That passes. Scored again afterwards, with each polar cell's own permittivity: 20 changes are off by 24%, 26% and 26% of their mean size; the sign is right in 20, 19 and 20 of 20.", "SrTiO₃'s permittivity between ±1 MV/cm at room temperature, from a fit that is probably extrapolated, and which of two directions in rutile a field lowers more, in r²SCAN+rVV10, PBEsol and the LDA: 1 value is off by 39%, 54% and 17%, or with signs 39%, 54% and 17% (mark 30%); the sign is right in 1, 1 and 1 of 1 (mark 100%). That misses.", "Undoped oxides' soft modes at room temperature, in r²SCAN+rVV10, PBEsol and the LDA: 11 values are off by a mean 17%, 27% and 15%, or with signs −14%, −27% and −9% (mark 15%). That misses.", "Undoped oxides' lattice constants at room temperature, in r²SCAN+rVV10, PBEsol and the LDA: 12 values are off by a mean 0.2%, 0.3% and 1.2%, or with signs −0.2%, −0.3% and −1.2% (mark 0.5%). That passes.", "Undoped oxides' optical permittivity, which for the first method is PBEsol's on its structure, in r²SCAN+rVV10, PBEsol and the LDA: 7 values are off by a mean 15%, 16% and 15%, or with signs 15%, 16% and 15% (mark 10%). That misses.", "Undoped oxides' gaps, mostly optical ones, in HSE06, the dielectric-dependent hybrid, r²SCAN+rVV10, PBEsol and the LDA: 18 values are off by a mean 8%, 6%, 29%, 42% and 40%, or with signs −2.6%, 3.0%, −29%, −42% and −40% (mark 10%); 11 changes are off by 38%, 20%, 38%, 48% and 43% of their mean size (mark 50%); the sign is right in 10, 11, 10, 9 and 10 of 11 (mark 80%). That passes.", "No superlattice has a check against measurements.", "A ferroelectric cell's permittivity is that of one frozen domain. So a dopant or strain that makes it more polar can lower it here, and yet raise it at room temperature, by bringing the Curie point nearer. No such permittivity has a check against measurements.", "A finer k-mesh moved a soft mode's force constant by up to 0.1 eV/Å² in rutile, anatase and SrTiO₃, which is about 3% of a permittivity of 100, and 30% of one of 1,000. Equivalent axes can differ by as much. Four cases were repeated whole on finer meshes, which moved their gaps by under 1%.", "In the first 63 repeats in Quantum ESPRESSO, with other potentials, PBEsol's 1/ε differed by a median 3%. Soft crystals differed more: KTaO₃'s permittivity was about 330 here and 2,500 there, and BaO's 109 and 75.", "The learned potential slightly favours polar forms. Of the first 135 cells that were searched again from another seed, two ended lower, by 1 and 4 meV per formula unit. "], "static_permittivity_normal_to_the_layers": {"r²SCAN+rVV10": 15.7, "PBEsol": 15.9, "LDA": 15.0}, "static_permittivity_along_a_b_c": {"r²SCAN+rVV10": [27.0, 27.0, 15.7], "PBEsol": [26.7, 26.7, 15.9], "LDA": [23.1, 23.1, 15.1]}, "mean_static_permittivity": {"r²SCAN+rVV10": 23.2, "PBEsol": 23.1, "LDA": 20.4}, "optical_permittivity_along_a_b_c": {"PBEsol on the r²SCAN+rVV10 structure": [5.82, 5.82, 5.64], "PBEsol": [5.79, 5.79, 5.64], "LDA": [5.75, 5.75, 5.59]}, "normal to the layers": {"static_permittivity's_numerical_range": {"r²SCAN+rVV10": [15.7, 15.8], "PBEsol": [15.8, 15.9], "LDA": [15.0, 15.1]}, "permittivity_between_fields_of_±1_MV_per_cm": {"r²SCAN+rVV10": 15.7, "PBEsol": 15.9, "LDA": 15.1}, "polarisation_gained_in_each_field_uC_per_cm2": {"r²SCAN+rVV10": [1.3, 1.3], "PBEsol": [1.32, 1.32], "LDA": [1.25, 1.25]}, "energy_stored_in_each_field_J_per_cm3": {"r²SCAN+rVV10": [0.65, 0.65], "PBEsol": [0.66, 0.66], "LDA": [0.63, 0.63]}}, "soft_mode_along_a_b_c_per_cm": {"r²SCAN+rVV10": [284, 284, 430], "PBEsol": [280, 280, 426], "LDA": [314, 314, 445]}, "its_share_of_the_ions'_permittivity": {"r²SCAN+rVV10": [0.14, 0.14, 0.98], "PBEsol": [0.13, 0.13, 0.94], "LDA": [0.15, 0.15, 0.96]}, "the_cell's_lowest_and_highest_optical_vibration_per_cm": {"PBEsol": [50, 810]}, "gap_eV": {"r²SCAN+rVV10": 2.59, "PBEsol": 2.36, "LDA": 2.46, "HSE06": 3.82, "dielectric-dependent hybrid": 3.83}, "dielectric-dependent_hybrid's_share_of_exact_exchange": 0.174, "space_group": {"r²SCAN+rVV10": "C2/c", "PBEsol": "C2/c", "LDA": "C2/c"}, "a_b_c_A": {"r²SCAN+rVV10": [3.719, 3.719, 9.609], "PBEsol": [3.712, 3.712, 9.688], "LDA": [3.676, 3.676, 9.626]}, "angles_deg": {"r²SCAN+rVV10": [90.4, 89.6, 90.0], "PBEsol": [90.8, 89.2, 90.0], "LDA": [91.1, 88.9, 90.0]}, "volume_per_formula_unit_A3": {"r²SCAN+rVV10": 33.22, "PBEsol": 33.37, "LDA": 32.51}, "mean_polar_shift_of_Ti_along_a_b_c_A": {"r²SCAN+rVV10": [0.0, 0.0, 0.0], "PBEsol": [0.0, 0.0, 0.0], "LDA": [0.0, 0.0, 0.0]}, "what_explains_them_in_r²SCAN+rVV10": {"by_element": {"Ti": {"mean_bond_A": 1.941, "shortest_bond_A": 1.915, "coordination": 5.9, "largest_shift_A": 0.05, "mean_PBEsol_born_charge_along_a_b_c_e": [6.2, 6.2, 5.17]}, "Ge": {"mean_bond_A": 1.894, "shortest_bond_A": 1.885, "coordination": 6.0, "largest_shift_A": 0.04, "mean_PBEsol_born_charge_along_a_b_c_e": [4.22, 4.22, 4.61]}, "O": {"largest_shift_A": 0.12, "mean_PBEsol_born_charge_along_a_b_c_e": [-2.77, -2.77, -2.49]}}, "framework's_bonds": {"ideal": 72, "lost": 0, "new": 0}, "valence_edge": {"over_the_mean_potential_at_the_oxygen_cores_eV": 122.54, "elements'_shares": {"O": 0.94, "Ti": 0.06}}, "conduction_edge": {"over_the_mean_potential_at_the_oxygen_cores_eV": 125.14, "elements'_shares": {"Ti": 0.98}}}, "changes": {"from": "anatase TiO₂, stress-free", "1000 over the mean static permittivity": {"r²SCAN+rVV10": 22.0, "PBEsol": 24.0, "LDA": 26.6, "methods_agree_on_the_sign": "yes"}, "the gap, in eV": {"r²SCAN+rVV10": 0.04, "PBEsol": 0.22, "LDA": 0.35, "HSE06": 0.13, "dielectric-dependent hybrid": 0.33, "methods_agree_on_the_sign": "yes"}}, "r²SCAN+rVV10_structure": {"cell_A": [[3.719, 3.719, 0.0], [3.719, -3.719, 0.026], [-1.907, -1.81, -14.413]], "fractional_positions": {"Ti": "0.1725 0.7545 0.8316; 0.1591 0.5045 0.3316; 0.0076 0.2455 0.5017; 0.6725 0.2545 0.8316; 0.6591 0.0045 0.3316; 0.9941 0.9955 0.0017; 0.5076 0.7455 0.5017; 0.4941 0.4955 0.0017", "Ge": "0.3403 0.0000 0.6667; 0.3264 0.2500 0.1667; 0.8403 0.5000 0.6667; 0.8264 0.7500 0.1667", "O": "0.4436 0.5105 0.8633; 0.1035 0.7507 0.6932; 0.2231 0.7395 0.9701; 0.0897 0.5007 0.1932; 0.0770 0.2493 0.6402; 0.2470 0.4895 0.4701; 0.9436 0.0105 0.8633; 0.6035 0.2507 0.6932; 0.7231 0.2395 0.9701; 0.4060 0.0041 0.7974; 0.2752 0.9959 0.5359; 0.5897 0.0007 0.1932; 0.2606 0.2459 0.0359; 0.3914 0.2541 0.2974; 0.7470 0.9895 0.4701; 0.0632 0.9993 0.1402; 0.4197 0.7605 0.3633; 0.5770 0.7493 0.6402; 0.9060 0.5041 0.7974; 0.7752 0.4959 0.5359; 0.9197 0.2605 0.3633; 0.7606 0.7459 0.0359; 0.8914 0.7541 0.2974; 0.5632 0.4993 0.1402"}}, "run_times": ["a search with the learned potential PET-MAD, 3 runs (24 to 36 atoms): 45 to 158 s each on 16 vCPUs (AMD EPYC).", "PBEsol relaxation in VASP, 3 runs (36 atoms): 522 to 1,001 s each on 32 vCPUs (AMD EPYC, Intel Xeon).", "PBEsol forces on displaced atoms in VASP, 4 runs (36 atoms): 688 to 1,486 s each on 32 vCPUs (AMD EPYC, Intel Xeon).", "r²SCAN+rVV10 relaxation in VASP, 3 runs (36 atoms): 693 to 2,175 s each on 32 vCPUs (AMD EPYC, Intel Xeon).", "PBEsol permittivity and Born charges by perturbation theory in VASP, 2 runs (36 atoms): 2,488 to 2,830 s each on 32 vCPUs (AMD EPYC, Intel Xeon).", "r²SCAN+rVV10 forces on displaced atoms in VASP, 5 runs (36 atoms): 793 to 2,134 s each on 32 vCPUs (AMD EPYC, Intel Xeon).", "r²SCAN+rVV10 forces on a crystal that slides across the grid in VASP, 4 runs (24 to 36 atoms): 154 to 745 s each on 16 vCPUs (AMD EPYC, Intel Xeon).", "r²SCAN+rVV10 relaxation under constant forces in VASP (36 atoms): 1,488 s on 32 vCPUs (AMD EPYC).", "r²SCAN+rVV10 levels on a fine mesh in VASP (36 atoms): 416 s on 32 vCPUs (AMD EPYC).", "PBEsol relaxation under constant forces in VASP (36 atoms): 367 s on 32 vCPUs (AMD EPYC).", "PBEsol levels on a fine mesh in VASP, 2 runs (36 atoms): 142 to 266 s each on 32 vCPUs (Intel Xeon).", "LDA relaxation in VASP (36 atoms): 546 s on 32 vCPUs (Intel Xeon).", "LDA forces on displaced atoms in VASP, 4 runs (36 atoms): 226 to 1,011 s each on 32 vCPUs (AMD EPYC, Intel Xeon).", "LDA permittivity and Born charges by perturbation theory in VASP (36 atoms): 2,067 s on 32 vCPUs (Intel Xeon).", "LDA relaxation under constant forces in VASP (36 atoms): 517 s on 32 vCPUs (AMD EPYC).", "LDA levels on a fine mesh in VASP (36 atoms): 225 s on 32 vCPUs (AMD EPYC).", "HSE06 single point in VASP, 3 runs (24 to 36 atoms): 485 to 1,643 s each on 32 vCPUs (AMD EPYC, Intel Xeon).", "dielectric-dependent hybrid single point in VASP (36 atoms): 1,337 s on 32 vCPUs (Intel Xeon).", "PBEsol relaxation in VASP, 4 runs (24 atoms): 164 to 215 s each on 16 vCPUs (AMD EPYC, Intel Xeon).", "PBEsol forces on displaced atoms in VASP, 2 runs (24 atoms): 558 to 584 s each on 16 vCPUs (AMD EPYC).", "r²SCAN+rVV10 relaxation in VASP, 4 runs (24 atoms): 640 to 1,412 s each on 16 vCPUs (AMD EPYC, Intel Xeon).", "PBEsol permittivity and Born charges by perturbation theory in VASP, 2 runs (24 atoms): 895 to 937 s each on 16 vCPUs (AMD EPYC).", "r²SCAN+rVV10 forces on displaced atoms in VASP, 3 runs (24 atoms): 676 to 924 s each on 16 vCPUs (AMD EPYC).", "LDA relaxation in VASP, 2 runs (24 atoms): 190 to 311 s each on 16 vCPUs (AMD EPYC, Intel Xeon).", "LDA forces on displaced atoms in VASP, 2 runs (24 atoms): 302 to 407 s each on 16 vCPUs (AMD EPYC).", "PBEsol levels on a fine mesh in VASP, 2 runs (24 atoms): 126 to 258 s each on 16 vCPUs (AMD EPYC, Intel Xeon)."]}